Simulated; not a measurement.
{"film": "amorphous Ga–Zn oxide (Ga:Zn = 5:1)", "defect": "an oxygen vacancy", "series": "Oxygen vacancies in amorphous Ga–Zn oxide (Ga:Zn = 5:1), from site to site", "method": "Plane-wave PAW DFT in our DFT code, at the one k-point (¼, ¼, ¼) and at the film's own fixed lattice. r²SCAN found the structures, with the middle of a smooth cutoff at 330 eV in the searches and then at 540 eV. HSE06, DD-PBE0 and HISS are single points at those structures, at 510 eV. DD-PBE0 has 1/ε∞ = 0.309 of exact exchange, by the film's calculated ε∞, and HISS is a double range-separated hybrid. An even number of electrons was relaxed without spin, and then tested for a lower magnetic state in r²SCAN, but in the hybrids only at saddles with a narrow gap. \"HSE06, relaxed\" is no single point, but has each structure converged again in HSE06. At each charge DFT relaxed starting structures about the site, and for a full shell that stayed there a learned potential proposed more. The lowest form at the site was taken, which needn't be the lowest in the cell. Where hops were searched, it then settled, step by step, into any lower minimum that it reaches with its electrons kept, either over less than 0.2 eV or, if that minimum is no hop away, by a way no higher than its lowest hop. Values are for the settled form unless they say otherwise. A vacancy lies at that O site of the perfect film which is left over when all O are matched to those by the least movement, so it can move while trapped electrons stay on some of the same metals. An ionised one often settles at another site, and its main level then includes that move. Annealing, which wasn't done, would let an ionised one find lower sites and the glass close up further about it, and so raise its levels. A formation energy has the Fermi level at the conduction edge, counts O from ½O₂ and H from ½H₂ at rest, and has Kumagai and Oba's correction for a charge's images. A level (q/q′) is the Fermi level at which those charges tie. Levels are counted from the same method's conduction edge in the perfect cell, with its atoms at rest, so a negative one is in the gap and a positive one in the band. That edge is at Γ, from a 2×2×2 mesh. Electrons that spread over more than a quarter of the atoms are the band's, and give no value. Atoms' shares and charges, lengths and harmonic wavenumbers are r²SCAN's. A free energy adds the ideal gas and three modes for each atom that comes or goes, and no other change in the film's vibrations or edges. To see whether the glass itself had relaxed, each full shell's form was undone, with any missing O put back in the best of up to 25 holes. A form one hop away wasn't, and may include such a gain. It's the end of one of the lowest few hops, and others may end lower. In, Ga and Zn count as bonded to O within 2.65, 2.35 and 2.5 Å, and to H within 2.45, 2.2 and 2.25. A bond to O is broken or made if it passes that by 0.15 Å on both sides. Coordinates are in Å from the O, the vacant site, the H or the middle of two H.", "film's_making": "The film is modelled by 8 cubic, periodic and stoichiometric cells of 174 atoms, with no surface and no hydrogen of their own. A learned potential cooled each from a melt, at 10 K/ps from 1,900 to 700 K, at no pressure. r²SCAN relaxed the cells to zero pressure, though a cube keeps a shear stress of about 1 GPa, and aged them: it put a vacancy (neutral, and +2) or a proton at each O, or a hydride beside each metal atom, relaxed, undid that and relaxed again, and kept any form that was over 0.04 eV lower with no O–O or metal–metal bond. A wider search can still find lower ones. A sputtered or ALD film isn't made so, and its structure may differ.", "known_errors": "At 34 sites r²SCAN's search was repeated with twice the effort and another seed. Of their 60 forms, 49 kept their energy within 0.05 eV. Seven came out lower, by up to 0.4 eV (about 30% of r²SCAN's gap), and four higher, by up to 0.75. Forms in five compositions were relaxed again in cells eight times as large, in r²SCAN at the lower cutoff and with no new search. Some bare vacancies then gave their electrons to the band, and fell by 0.4 to 1.5 eV (30% of r²SCAN's gap or more), so the small cell can hold forms that a film wouldn't. They were all three neutral ones whose filled level lay within 0.3 eV of the conduction edge, three of 13 from there to 0.7, and seven of nine at +1 within 0.6, but none of 13 deeper forms. With electrons kept at the defect, 39 levels moved by 0.05 eV (root mean square; 4% of that gap), and 81 formation energies by 0.06, but 20 others, in which more than five atoms move over 0.5 Å, by 0.18 (15%). At the same structures, 16 r²SCAN levels differed in VASP by 0.04 eV, and 40 formation energies by 0.07 (root mean squares; 3 and 5% of the gap). From each method's conduction edge, 29 levels lay on average 0.57 eV higher in r²SCAN than in the RPA with G₀W₀'s edge, and 0.40 higher in HSE06 (19 and 14% of G₀W₀'s gap). DD-PBE0's and HISS's differed from the RPA's by 2 and 5% of it (root mean squares), though their gaps are 17% wider. Where the ionised vacancy barely stays at its site, how far it settles depends on the search. ", "lab_check": "We found no measured thermodynamic level or formation energy of this defect in an amorphous film, so those and their trends with composition are unchecked. In crystalline ZnO, each method makes the vacancy deep, with no stable +1 charge, as is observed. Its filled level's depth there was 32% (1.0 eV) less than its absorption peak's energy in HSE06, which misses our bar of 0.8 eV, and 9 to 11% less in DD-PBE0 and HISS. With no bar set, 53 neutral vacancies' filled levels in amorphous InGaZnO₄ were compared with the mean optical depths of states in two sorts of transistor, which were put down to vacancies only by comparison with DFT. On average HSE06's were 17 and 31% too shallow, DD-PBE0's 36 and 13% too deep, and HISS's within 15%. HSE06's gap of amorphous InGaZnO₄ is 21% under measured ones, and DD-PBE0's and HISS's are 8 to 9% over.", "cell": {"atoms": "Ga60 Zn12 O102", "side_Å": 12.83, "film's_density_g/cm³": 5.2}, "site": "cell 3, site 92 (Ga3), an O that was chosen at random, apart from its cell's others", "that_O_in_the_perfect_film": {"its_metals_(and_how_many_O_each_has)": "Ga at 1.82 Å (4 O), Ga at 1.90 Å (4 O), Ga at 2.01 Å (6 O)", "Bader_charge_e": -1.31, "electron's_potential_energy_over_the_mean_at_O_eV": -0.2, "atoms_within_3.5_Å_xyz": "O 0.00 0.00 0.00; Ga -1.71 -0.09 0.63; Ga 1.27 -1.16 0.80; Ga 0.08 1.23 -1.59; O 1.59 2.13 -0.70; O -2.63 -0.80 -0.85; O -0.58 -0.16 -2.86; O 1.79 0.06 -2.34; O 1.13 -0.73 2.65; O -1.73 -1.17 2.15; O -1.48 2.41 -1.35; O 3.00 -0.86 0.24; O 1.05 -2.95 0.52; O -2.77 1.27 1.21; Zn 3.07 0.89 -0.91"}, "cell's_gap_eV": {"r²SCAN": 2.12, "HSE06": 3.35, "DD-PBE0": 4.66, "HISS": 4.3, "HSE06, relaxed": 3.4}, "calculated_static_permittivity_in_the_correction": 11.0, "charges": [{"charge": "+2", "starting_structures": "23, of which 12 went to another place or bonding", "has_settled_at_another_O_site": {"its_metals_(and_how_many_O_each_has)": "Ga at 1.78 Å (4 O), Ga at 1.99 Å (6 O), Ga at 2.09 Å (5 O)", "Bader_charge_e": -1.3, "electron's_potential_energy_over_the_mean_at_O_eV": 0.39}, "from_the_chosen_site_Å": 2.92, "film's_change": {"furthest_move": "O by 3.02 Å", "move_over_0.5_Å": "10 O, 3 Zn and 7 Ga", "bonds_broken": "8 Ga–O and 4 Zn–O", "bonds_made": "9 Ga–O and 2 Zn–O"}, "atoms_within_3.5_Å_xyz": "O 1.91 -0.04 0.22; Ga 0.92 1.01 1.43; Ga -1.97 -0.04 0.60; O -0.89 1.14 1.48; O 0.90 2.33 -0.35; O -2.06 -1.68 -0.38; Ga 1.99 -1.79 -0.33; Ga 2.36 1.39 -0.90; O 0.72 -2.74 0.58; O 0.75 -0.21 2.93; O -3.03 0.98 -0.50; O -2.28 -0.79 2.29; Ga -1.01 -3.17 0.13; O 2.11 0.89 -2.62", "formation_energy_eV": {"r²SCAN": 3.82, "HSE06": 4.08, "DD-PBE0": 5.2, "HISS": 5.05, "HSE06, relaxed": 4.14}, "of_which_the_images'_correction_in_r²SCAN_eV": 0.37, "formation_energy_at_the_chosen_site,_before_it_settles_eV": {"r²SCAN": 5.97, "HSE06": 6.29, "DD-PBE0": 7.42, "HISS": 7.38, "HSE06, relaxed": 6.32}}, {"charge": "+1", "starting_structures": "5, of which 1 gave electrons to the conduction band", "trapped_electrons": {"of_the_highest_filled_level": "Ga with 3 O has 31% (and gains 0.49 e), Ga with 4 O has 13% (and gains 0.18 e)", "closest_of_those_metals": "Ga–Ga at 3.09 Å, against 3.17 in the perfect film"}, "film's_change": {"furthest_move": "O by 1.63 Å", "move_over_0.5_Å": "10 O, 5 Ga and 1 Zn", "bonds_broken": "4 Ga–O and 1 Zn–O", "bonds_made": "4 Ga–O and 1 Zn–O"}, "trapped_electrons'_Kohn–Sham_level_eV": {"r²SCAN": -1.4, "HSE06": -2.05, "DD-PBE0": -3.2, "HISS": -2.68, "HSE06, relaxed": -2.03}, "formation_energy_eV": {"r²SCAN": 5.2, "HSE06": 5.33, "DD-PBE0": 5.94, "HISS": 6.06, "HSE06, relaxed": 5.35}, "of_which_the_images'_correction_in_r²SCAN_eV": 0.17}, {"charge": "0", "starting_structures": "30, of which 3 gave electrons to the conduction band", "trapped_electrons": {"of_the_highest_filled_level": "Ga with 3 O has 23% (and gains 0.72 e), Ga with 3 O has 16% (and gains 0.52 e)", "closest_of_those_metals": "Ga–Ga at 2.64 Å, against 3.17 in the perfect film"}, "film's_change": {"furthest_move": "Ga by 0.49 Å", "bonds_broken": "2 Ga–O"}, "atoms_within_3.5_Å_xyz": "Ga -1.36 -0.14 0.67; Ga 1.08 -1.15 0.80; Ga -0.16 1.61 -1.78; O 1.38 2.06 -0.76; O -0.66 0.07 -2.62; O -2.56 -0.79 -0.73; O 2.87 -0.90 0.24; O 1.12 -0.76 2.71; O -1.73 -1.17 2.22; O -2.54 1.26 1.18; O 1.89 -0.11 -2.48; Zn 2.91 0.78 -0.94; O 1.03 -2.99 0.55; O -1.63 2.68 -1.45", "trapped_electrons'_Kohn–Sham_level_eV": {"r²SCAN": -1.88, "HSE06": -2.64, "DD-PBE0": -3.8, "HISS": -3.3, "HSE06, relaxed": -2.67}, "formation_energy_eV": {"r²SCAN": 4.27, "HSE06": 4.09, "DD-PBE0": 4.17, "HISS": 4.42, "HSE06, relaxed": 4.08}}], "level_(+2/0)_from_the_conduction_edge_eV": {"r²SCAN": 0.22, "HSE06": 0.0, "DD-PBE0": -0.51, "HISS": -0.32, "HSE06, relaxed": -0.03}, "stable_charge_at_the_conduction_edge,_before_any_hop": {"r²SCAN": "+2", "HSE06": "+2", "DD-PBE0": "0", "HISS": "0", "HSE06, relaxed": "0"}, "those_methods_agree_on_it": false, "levels_with_every_charge_at_the_chosen_site_eV": {"(+2/0)": {"r²SCAN": -0.85, "HSE06": -1.1, "DD-PBE0": -1.62, "HISS": -1.48, "HSE06, relaxed": -1.12}, "(+2/+1)": {"r²SCAN": -0.77, "HSE06": -0.96, "DD-PBE0": -1.49, "HISS": -1.32, "HSE06, relaxed": -0.97}, "(+1/0)": {"r²SCAN": -0.93, "HSE06": -1.24, "DD-PBE0": -1.76, "HISS": -1.64, "HSE06, relaxed": -1.26}}, "correlation_energy_U_there,_the_second_electron's_level_less_the_first's_eV": {"r²SCAN": -0.15, "HSE06": -0.28, "DD-PBE0": -0.28, "HISS": -0.31, "HSE06, relaxed": -0.29}, "notes": ["At charge +2, the film doesn't go back once the defect is undone, but in r²SCAN stays 0.51 eV over where it began."], "note_on_the_runs": "A run of rough relaxations has up to four, with the time of all and the steps of the longest.", "run_times": ["rough r²SCAN relaxations of a search, in our DFT code, 23 runs (173 to 174 atoms): 55 to 3,598 s each on 4 vCPUs (AMD EPYC, Intel Xeon).", "relaxations with a learned potential, and not DFT, 2 runs (173 atoms): 5 to 6 s each on one shared H100.", "rough r²SCAN relaxations of a search, in our DFT code, 19 runs (173 to 174 atoms): 10 to 46 s each on one H100.", "r²SCAN relaxation and single point, in our DFT code, 5 runs (173 to 174 atoms): 12 to 20 s each on one H100.", "single points in HSE06, DD-PBE0, HISS, with the search for lower states, in our DFT code, 5 runs (173 to 174 atoms): 36 to 164 s each on one H100.", "HSE06 relaxation and single point, in our DFT code, 5 runs (173 to 174 atoms): 20 to 63 s each on one H100.", "the molecule O₂ in each method, in our DFT code (2 atoms): 44 s on one H200.", "r²SCAN force constants by finite differences, in our DFT code (174 atoms): 333 s on 8 vCPUs (AMD EPYC 9755).", "r²SCAN relaxation and single point, in our DFT code (174 atoms): 388 s on 8 vCPUs (Intel Xeon).", "single points in r²SCAN, HSE06, DD-PBE0, HISS, with the search for lower states, in our DFT code (174 atoms): 124 s on one H100.", "single points in HSE06, with the search for lower states, in our DFT code (174 atoms): 39 s on one H100."]}